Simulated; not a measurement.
{"formula": "ZnSn2Br6", "space_group": "C2/c", "property": "Bader charges", "method": {"name": "r²SCAN+rVV10, with Bader's analysis of the density", "program": "our DFT code", "known_error": "In our tests on over 100 crystals, our DFT code's and VASP's mean charges of an element differed by 0.01 e in the median, and by about 0.3 e at most, in perchlorates, where our DFT code's match a calculation with all the electrons."}, "notes": ["Sites are numbered by element in the order of the structure's list, and are given only where an element's atoms differ by 0.05 e or more.", "A Bader charge is not an oxidation state: in a salt it's usually smaller, and in an alloy it also counts how the atoms share the space.", "Our own script averages the atoms' charges, and gives any maximum of the density on a bond between two like atoms of a non-metal or metalloid to those atoms.", "The values leave out spin–orbit coupling.", "The remaining notes are on the crystal's structure and ground state.", "The gap of a halide in r²SCAN+rVV10 is typically 25 to 35% too narrow, by our tests."], "caution": "The crystal's structure or ground state is in some doubt; see the notes after the results.", "structure": {"cell": {"a": 12.884, "b": 17.904, "c": 6.058, "beta": 122.34}, "sites": [["Zn", "4e", 0, 0.1789, 0.25], ["Sn", "8f", 0.1374, 0.4012, 0.1232], ["Br", "8f", 0.1108, 0.0947, 0.6221], ["Br", "8f", 0.1284, 0.2455, 0.1392], ["Br", "8f", 0.1584, 0.4193, 0.5906]], "relaxed_in": "r²SCAN+rVV10", "starting_structure": "a calculated one from the Alexandria database"}, "values": {"mean_charges_e": {"Zn": 1.04, "Sn": 1.16, "Br": -0.56}, "charges_of_unlike_sites_e": {"Br1": -0.53, "Br2": -0.55, "Br3": -0.61}, "mean_basin_volumes_Å3": {"Zn": 14.1, "Sn": 24.8, "Br": 38.4}}, "ground_state": {"method": "r²SCAN+rVV10", "program": "our DFT code", "energy_above_hull_meV_per_atom": 52, "magnetic_order": "none"}, "notes_on_the_results": {"notes": ["The remaining notes are on the crystal's structure and ground state.", "The crystal's relaxation moved far from the starting structure."]}, "run_times": {"this_property": ["Our DFT code, r²SCAN+rVV10 single point with Bader charges (18 atoms, 72 k-points): 27 s on 16 vCPUs (Intel Xeon)."]}}